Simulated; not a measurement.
{"formula": "Na2Mg2O3", "space_group": "P2_1/c", "property": "effective masses", "method": {"name": "r²SCAN without spin–orbit coupling or phonons, as the bare bands' conductivity masses, averaged over each edge's carriers at 300 K", "program": "The DFT code and BoltzTraP2 26.3.1", "known_error": "We have no test on bands as narrow as its holes', whose masses depend strongly on the functional, and whose real carriers often hop as small polarons, while in our tests the electrons' masses of 12 semiconductors were 8% off HSE06's."}, "notes": ["A carrier's mass is the harmonic mean over directions.", "The distance to the next band is the least at one k-point, among the states within 0.1 eV of the edge.", "Coordinates of k are in the reciprocal axes of the conventional cell.", "The remaining notes are on the crystal's structure and ground state.", "The gap in r²SCAN is typically 20 to 30% too narrow, by our tests."], "structure": {"cell": {"a": 5.798, "b": 5.978, "c": 5.843, "beta": 117.41}, "sites": [["Na", "4e", 0.1449, 0.1511, 0.4154], ["Mg", "4e", 0.3377, 0.6173, 0.5734], ["O", "2a", 0, 0, 0], ["O", "4e", 0.3753, 0.5988, 0.2489]], "relaxed_in": "r²SCAN", "starting_structure": "a calculated one, made by putting other elements into a structure from the Materials Project or the Crystallography Open Database and relaxing it with the learned potential PET-OMat"}, "values": {"electron_mass_mₑ": 0.39, "electron_masses_by_direction_mₑ": {"at 13° from c": 0.38, "across that direction": 0.4}, "electron_density_of_states_mass_mₑ": 0.39, "effective_density_of_conduction_states_at_300_K_per_cm3": 6e+18, "conduction_bottom_at": "Γ", "distance_to_the_next_conduction_band_eV": 3.67, "hole_mass_mₑ": 3.8, "hole_masses_by_direction_mₑ": {"at 7° from a": 1.9, "along b": 5.5, "at 7° from the normal to the ab plane": 11}, "hole_density_of_states_mass_mₑ": 10, "effective_density_of_valence_states_at_300_K_per_cm3": 8.2e+20, "valence_top_at": "zone-boundary point k = (0, 0.5, 0.5)", "distance_to_the_next_valence_band_eV": 0.0}, "ground_state": {"method": "r²SCAN", "program": "dft", "energy_above_hull_meV_per_atom": 45, "magnetic_order": "none"}, "notes_on_the_results": {"notes": ["Two bands meet at the valence top, to within 5 meV."]}, "run_times": {"this_property": ["r²SCAN single point with band energies, 5 runs (14 atoms, 60 k-points): from 3 s (bands at 100 k-points) to 10 s (bands at 293 k-points) on 16 vCPUs, summing to 35 s.", "r²SCAN single point with band energies (14 atoms, 60 k-points, bands at 1 k-point): 9 s on 4 vCPUs (Intel Xeon).", "BoltzTraP2, band interpolation and Boltzmann transport (14 atoms, 6 bands, 580 irreducible k-points): 8 s on 4 vCPUs (AMD EPYC).", "Together these used 10 vCPU-minutes."]}}